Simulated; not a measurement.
{"formula": "Ta12Sn3As", "space_group": "Pmmm", "property": "relaxed structure and formation energy", "method": {"name": "r²SCAN", "program": "dft", "known_error": "On alloys and other crystals with few anions or none in our tests, it missed measured formation enthalpies by 0.05 eV per atom and volumes by 1.5% on average. Its competing phases and elements may have used any of our builds. Put on one zero, their energies agreed within 0.13 meV per atom in nine of ten, but about one magnetic run in fifty ended in another state."}, "notes": ["A learned potential took the relaxation's first steps, and DFT finished it. No distortion of lower symmetry was looked for, except any that an order of spins or orbitals brings, so the crystal may be unstable against one.", "The values with spin–orbit coupling rest on a further run, with no atom moved. All the others leave it out.", "The hull is built from a list of measured and predicted phases of these elements, in the same method. Most of those were relaxed by a learned potential and then loosely by DFT, which in a few left the potential's cell as it was.", "In our tests the cohesive energies of 22 transition metals missed by 0.4 eV per atom on average, and a compound carries its elements' errors in proportion.", "The states at the Fermi level are averaged over about 0.1 eV.", "A label such as Ta1 counts that element's sites, in the structure's order.", "Our list of phases has no other structure of this formula, so none was compared.", "r²SCAN puts grey tin, the reference for Sn, about 0.1 eV per atom too far below white tin, the metal (against the real difference in Mehl et al., arXiv:2010.07168). So a metal's formation energy can be about 0.1 eV too high for each Sn atom, as our fit to measured intermetallics also finds, with a wide scatter. That changes its energy above the hull only where elemental Sn is a competing phase."], "structure": {"cell": {"a": 5.256, "b": 5.251, "c": 10.511}, "sites": [["Ta", "2m", 0, 0.2492, 0], ["Ta", "2n", 0, 0.2522, 0.5], ["Ta", "2s", 0.5, 0, 0.1259], ["Ta", "2s", 0.5, 0, 0.3768], ["Ta", "4x", 0.2518, 0.5, 0.2569], ["Sn", "1f", 0.5, 0.5, 0], ["Sn", "2q", 0, 0, 0.2498], ["As", "1h", 0.5, 0.5, 0.5]], "relaxed_in": "r²SCAN", "before_relaxation": {"source": "a calculated one, made by putting other elements into a structure from the Materials Project or the Crystallography Open Database and relaxing it with the learned potential PET-OMat", "space_group": "Pmmm", "cell": {"a": 5.282, "b": 5.291, "c": 10.576}, "sites": [["Ta", "2m", 0, 0.2491, 0], ["Ta", "2n", 0, 0.2523, 0.5], ["Ta", "2s", 0.5, 0, 0.1264], ["Ta", "2s", 0.5, 0, 0.3777], ["Ta", "4x", 0.2512, 0.5, 0.2559], ["Sn", "1f", 0.5, 0.5, 0], ["Sn", "2q", 0, 0, 0.2496], ["As", "1h", 0.5, 0.5, 0.5]]}}, "values": {"formation_energy_eV_per_atom": -0.111, "energy_above_hull_meV_per_atom": 53, "cohesive_energy_eV_per_atom": 6.87, "band_gap_eV": 0.0, "states_at_fermi_level_per_eV_per_atom": 0.99, "unenhanced_sommerfeld_coefficient_mJ_per_K2_per_mol_of_atoms": 2.33, "density_g_per_cm3": 14.9, "volume_Å3_per_atom": 18.13, "magnetic_order": "none", "formation_energy_with_spin_orbit_eV_per_atom": -0.119, "band_gap_with_spin_orbit_eV": 0.0, "states_at_fermi_level_with_spin_orbit_per_eV_per_atom": 1.02, "dimensions_of_bonding": 3, "is_polar": false, "nearest_neighbours_Å": {"Ta–Ta": 2.59, "Ta–As": 2.87, "Ta–Sn": 2.93}, "neighbours": {"Ta1 and Ta3": "10 Ta (2 at 2.62 to 2.65 and 8 at 3.22 to 3.28 Å) and 4 Sn at 2.93 to 2.94 Å", "Ta2 and Ta4": "10 Ta (2 at 2.59 to 2.65 and 8 at 3.16 to 3.21 Å), 2 As at 2.93 Å and 2 Sn at 2.94 to 2.95 Å", "Ta5": "10 Ta (2 at 2.61 to 2.65 and 8 at 3.16 to 3.28 Å), 1 As at 2.87 Å and 3 Sn (2 at 2.94 and 1 at 3.00 Å)", "Sn1 and Sn2": "12 Ta at 2.93 to 3.00 Å [icosahedron]", "As": "12 Ta (4 at 2.87 and 8 at 2.93 Å) [AsTa₁₂ icosahedron]"}, "lowest_mixture_of_other_formulas": [{"formula": "Ta13Sn3", "space_group": "Pmmm", "share_of_atoms": 0.692, "formation_energy_eV_per_atom": -0.091, "structure_is_from": "our own calculations"}, {"formula": "Ta3As", "space_group": "P4_2/n", "share_of_atoms": 0.25, "formation_energy_eV_per_atom": -0.402, "structure_is_from": "the Materials Project"}, {"formula": "Sn", "share_of_atoms": 0.058}], "energy_above_that_mixture_meV_per_atom": 53}, "notes_on_the_results": {"notes": ["The formation energy is relative to bcc Ta, grey Sn and black As (not its usual form).", "No lower state came from starting with parallel or opposed spins."]}, "run_times": {"relaxation_and_ground_state": ["The learned potential PET-MAD, first guess at the structure, which DFT may not use (16 atoms): 14 s on 4 vCPUs (Intel Xeon).", "r²SCAN single point, 14 runs (16 atoms): from 20 s (36 k-points, spin-polarised) to 61 s (144 k-points, spin-polarised, light settings) on 4 vCPUs, summing to 8.5 min.", "r²SCAN single point (16 atoms, 144 k-points, spin-polarised, light settings): 30 s on 16 vCPUs (AMD EPYC).", "r²SCAN relaxation (16 atoms, 144 k-points, 5 steps): 50 s on 4 vCPUs (Intel Xeon 6975P-C).", "r²SCAN single point with band energies (16 atoms, 180 k-points, bands at 162 k-points): 38 s on 4 vCPUs (AMD EPYC 9R45).", "r²SCAN single point with density of states (16 atoms, 64 k-points, 512-point k-mesh for the density of states): 56 s on 4 vCPUs (Intel Xeon Platinum 8488C).", "r²SCAN+SOC single point with density of states (16 atoms, 64 k-points, 512-point k-mesh for the density of states): 5 s on one H100 GPU.", "Together these used 53 vCPU-minutes and 5 s of an H100."]}}